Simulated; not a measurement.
{"formula": "Sr4Pt2Al3", "space_group": "C2/m", "property": "Bader charges", "method": {"name": "r²SCAN, with Bader's analysis of the density", "program": "our DFT code", "known_error": "In our tests on over 100 crystals, our DFT code's and VASP's mean charges of an element differed by 0.01 e in the median, and by about 0.3 e at most, in perchlorates, where our DFT code's match a calculation with all the electrons."}, "notes": ["Sites are numbered by element in the order of the structure's list, and are given only where an element's atoms differ by 0.05 e or more.", "A Bader charge is not an oxidation state: in a salt it's usually smaller, and in an alloy it also counts how the atoms share the space.", "Our own script averages the atoms' charges, and gives any maximum of the density on a bond between two like atoms of a non-metal or metalloid to those atoms.", "Electrons between the atoms, as in an electride, count as an atom's unless the density has a maximum there.", "The values leave out spin–orbit coupling."], "structure": {"cell": {"a": 16.842, "b": 4.109, "c": 7.629, "beta": 108.25}, "sites": [["Sr", "4i", 0.232, 0, 0.1892], ["Sr", "4i", 0.4203, 0, 0.6149], ["Pt", "4i", 0.4137, 0, 0.0513], ["Al", "2a", 0, 0, 0], ["Al", "4i", 0.0956, 0, 0.7616]], "relaxed_in": "r²SCAN", "starting_structure": "a calculated one from the Alexandria database"}, "values": {"mean_charges_e": {"Sr": 1.2, "Pt": -2.95, "Al": 0.37}, "charges_of_unlike_sites_e": {"Al1": 1.31, "Al2": -0.09}, "mean_basin_volumes_Å3": {"Sr": 24.0, "Pt": 38.5, "Al": 25.9}}, "ground_state": {"method": "r²SCAN", "program": "our DFT code", "energy_above_hull_meV_per_atom": 87, "magnetic_order": "none"}, "run_times": {"this_property": ["Our DFT code, r²SCAN single point with Bader charges (9 atoms, 405 k-points): 9 s on 16 vCPUs (AMD EPYC)."]}}